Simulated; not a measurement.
{"formula": "YScZr2", "space_group": "Amm2", "property": "Bader charges", "method": {"name": "r²SCAN, with Bader's analysis of the density", "program": "our DFT code", "known_error": "In our tests on over 100 crystals, our DFT code's and VASP's mean charges of an element differed by 0.01 e in the median, and by about 0.3 e at most, in perchlorates, where our DFT code's match a calculation with all the electrons."}, "notes": ["Sites are numbered by element in the order of the structure's list, and are given only where an element's atoms differ by 0.05 e or more.", "A Bader charge is not an oxidation state: in a salt it's usually smaller, and in an alloy it also counts how the atoms share the space.", "Our own script averages the atoms' charges, and gives any maximum of the density on a bond between two like atoms of a non-metal or metalloid to those atoms.", "Electrons between the atoms, as in an electride, count as an atom's unless the density has a maximum there."], "values": {"mean_charges_e": {"Y": 1.05, "Sc": 1.11, "Zr": -1.08}, "charges_of_unlike_sites_e": {"Zr1": -1.05, "Zr2": -1.12}, "mean_basin_volumes_Å3": {"Y": 20.4, "Sc": 16.0, "Zr": 33.4}}, "structure": {"cell": {"a": 5.124, "b": 3.302, "c": 12.212}, "sites": [["Y", "2a", 0, 0, 0], ["Sc", "2b", 0.5, 0, 0.3526], ["Zr", "2a", 0, 0, 0.7344], ["Zr", "2b", 0.5, 0, 0.6314]], "relaxed_in": "r²SCAN", "starting_structure": "a calculated one from the Alexandria database"}, "ground_state": {"method": "r²SCAN", "program": "our DFT code", "energy_above_hull_meV_per_atom": 60, "magnetic_order": "none"}, "run_times": {"this_property": ["Our DFT code, r²SCAN single point with Bader charges (4 atoms, 2,058 k-points): 30 s on 4 vCPUs (AMD EPYC)."]}}